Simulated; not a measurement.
{"material": "amorphous Ba₀.₆Ga₀.₄O₁.₂ on 4H-SiC", "family": "amorphous insulators on GaN and silicon carbide", "design": {"channel": "4H-SiC", "host": "Ba", "guest": "Ga", "share": 0.4, "nitrogen": 0}, "what": "one periodic stack of amorphous Ba₀.₆Ga₀.₄O₁.₂ and 4H-SiC(0001), with two interfaces", "formula": "Ba27Ga18C120H24O66Si120", "method": "Quenched from the melt with the learned potential PET-MAD, and partly relaxed in r²SCAN with the channel's inner planes held. The barriers use this stack's line-up, HSE06 edges for the channel, and dielectric-dependent PBE0 edges for the vibrating glass. The channel is two mirrored halves, whose backs are capped with hydrogen and face each other across a gap.", "check_against_measurements": {"summary": "Barriers for holes were compared with 18 photoemission values from three groups, mostly of simple oxides on GaN. A change of insulator within one group's values was 0.63 eV off, against 1.03 eV for predicting no change, but among the metal oxides alone it was hardly better than predicting no change. Barriers for electrons failed the same check (1.6 eV off, no better than no change), and oxynitrides, the interface's own dipole and the other properties are unchecked.", "properties": {"barrier for holes": {"bar": "missed, with an error in a change of 0.63 eV, where 0.5 was allowed and predicting no change gives 1.03", "least_change_taken_as_resolved": "0.65 eV"}}, "failed": {"barrier for electrons": "an error in a change of 1.63 eV, against a bar of 0.50 and 1.60 for predicting no change"}}, "known_limit": "Against 12 measured cases on GaN and SiC, ten of this method's conduction edges were within about 0.8 eV, as often high as low. MgO's was about 3 eV too low, and that of an oxide of Al and Ti 1.5 eV too high. So a change in the barrier for electrons between insulators was no better than predicting none.", "caveats": ["By our own rule, a cell is partly crystallised if its cations' strongest Bragg peak is over half a perfect crystal's. Glassy ones have 0.15 to 0.4 of it, and some lie between.", "The hybrid's gaps of these glasses can miss those of real films by about 2 eV either way. Silica's is 9.9 eV against a measured 8.9 (Afanas'ev and Stesmans, 2000), and MgO's barriers on GaN are 2.3 eV for holes and 0.1 for electrons, against a measured 1.2 and 2.8 (Supardan and colleagues, 2019)."], "quench_ps": 13.8, "partly_crystallised": false, "strongest_bragg_peak_of_the_cations": 0.248, "barriers_ev": {"electrons": -0.529, "holes": 2.268}, "r2scan_gap_at_one_k_point_ev": 1.695, "largest_force_left_ev_angstrom": 0.116, "structure_from_learned_potential": {"lattice_angstrom": [[9.228, 5.328, 0.0], [-9.228, 5.328, 0.0], [0.0, 0.0, 50.609]], "sites_fractional": [["Si", 0.0014, 0.5008, 0.5402], ["Si", 0.1717, 0.8355, 0.5426], ["Si", 0.0027, 0.0039, 0.5422], ["Si", 0.1667, 0.3376, 0.5399], ["Si", 0.3373, 0.6702, 0.5418], ["Si", 0.333, 0.1714, 0.5417], ["Si", 0.5014, 0.5039, 0.542], ["Si", 0.67, 0.8369, 0.5423], ["Si", 0.5009, 0.0089, 0.5391], ["Si", 0.6691, 0.3379, 0.5414], ["Si", 0.8343, 0.6662, 0.5421], ["Si", 0.831, 0.1675, 0.5427], ["C", 0.17, 0.6691, 0.5294], ["C", 0.3313, 0.0033, 0.5286], ["C", 0.167, 0.1694, 0.5286], ["C", 0.3355, 0.5039, 0.5287], ["C", 0.5026, 0.8385, 0.5295], ["C", 0.5012, 0.3363, 0.5297], ["C", 0.6689, 0.6695, 0.5294], ["C", 0.8353, 0.0028, 0.53], ["C", 0.6696, 0.172, 0.5285], ["C", 0.8349, 0.5023, 0.5285], ["C", 0.0026, 0.8352, 0.5306], ["C", 0.9976, 0.3326, 0.5288], ["Si", 0.1675, 0.6673, 0.4919], ["Si", 0.3323, 0.0004, 0.4916], ["Si", 0.1665, 0.1668, 0.4916], ["Si", 0.3339, 0.5009, 0.4917], ["Si", 0.5004, 0.8338, 0.4919], ["Si", 0.5001, 0.3339, 0.492], ["Si", 0.6671, 0.6671, 0.4921], ["Si", 0.8337, 0.0005, 0.4922], ["Si", 0.6677, 0.168, 0.4915], ["Si", 0.8332, 0.5003, 0.4916], ["Si", 0.0004, 0.8336, 0.4924], ["Si", 0.9989, 0.3326, 0.4916], ["C", 0.1667, 0.5, 0.4794], ["C", 0.3333, 0.8333, 0.4794], ["C", 0.1667, 1.0, 0.4794], ["C", 0.3333, 0.3333, 0.4794], ["C", 0.5, 0.6667, 0.4794], ["C", 0.5, 0.1667, 0.4794], ["C", 0.6667, 0.5, 0.4794], ["C", 0.8333, 0.8333, 0.4794], ["C", 0.6667, 1.0, 0.4794], ["C", 0.8333, 0.3333, 0.4794], ["C", 0.0, 0.6667, 0.4794], ["C", 0.0, 0.1667, 0.4794], ["Si", 0.1667, 0.5, 0.442], ["Si", 0.3333, 0.8333, 0.442], ["Si", 0.1667, 1.0, 0.442], ["Si", 0.3333, 0.3333, 0.442], ["Si", 0.5, 0.6667, 0.442], ["Si", 0.5, 0.1667, 0.442], ["Si", 0.6667, 0.5, 0.442], ["Si", 0.8333, 0.8333, 0.442], ["Si", 0.6667, 1.0, 0.442], ["Si", 0.8333, 0.3333, 0.442], ["Si", 0.0, 0.6667, 0.442], ["Si", 0.0, 0.1667, 0.442], ["C", 0.1667, 0.6667, 0.4295], ["C", 0.3333, 0.0, 0.4295], ["C", 0.1667, 0.1667, 0.4295], ["C", 0.3333, 0.5, 0.4295], ["C", 0.5, 0.8333, 0.4295], ["C", 0.5, 0.3333, 0.4295], ["C", 0.6667, 0.6667, 0.4295], ["C", 0.8333, 0.0, 0.4295], ["C", 0.6667, 0.1667, 0.4295], ["C", 0.8333, 0.5, 0.4295], ["C", 0.0, 0.8333, 0.4295], ["C", 0.0, 0.3333, 0.4295], ["Si", 0.1667, 0.6667, 0.3922], ["Si", 0.3333, 0.0, 0.3922], ["Si", 0.1667, 0.1667, 0.3922], ["Si", 0.3333, 0.5, 0.3922], ["Si", 0.5, 0.8333, 0.3922], ["Si", 0.5, 0.3333, 0.3922], ["Si", 0.6667, 0.6667, 0.3922], ["Si", 0.8333, 0.0, 0.3922], ["Si", 0.6667, 0.1667, 0.3922], ["Si", 0.8333, 0.5, 0.3922], ["Si", 0.0, 0.8333, 0.3922], ["Si", 0.0, 0.3333, 0.3922], ["C", 1.0, 0.5, 0.3799], ["C", 0.1667, 0.8333, 0.3799], ["C", 0.0, 0.0, 0.3799], ["C", 0.1667, 0.3333, 0.3799], ["C", 0.3333, 0.6667, 0.3799], ["C", 0.3333, 0.1667, 0.3799], ["C", 0.5, 0.5, 0.3799], ["C", 0.6667, 0.8333, 0.3799], ["C", 0.5, 1.0, 0.3799], ["C", 0.6667, 0.3333, 0.3799], ["C", 0.8333, 0.6667, 0.3799], ["C", 0.8333, 0.1667, 0.3799], ["Si", 1.0, 0.5, 0.3425], ["Si", 0.1667, 0.8333, 0.3425], ["Si", 0.0, 0.0, 0.3425], ["Si", 0.1667, 0.3333, 0.3425], ["Si", 0.3333, 0.6667, 0.3425], ["Si", 0.3333, 0.1667, 0.3425], ["Si", 0.5, 0.5, 0.3425], ["Si", 0.6667, 0.8333, 0.3425], ["Si", 0.5, 1.0, 0.3425], ["Si", 0.6667, 0.3333, 0.3425], ["Si", 0.8333, 0.6667, 0.3425], ["Si", 0.8333, 0.1667, 0.3425], ["C", 0.1667, 0.6667, 0.33], ["C", 0.3333, 0.0, 0.33], ["C", 0.1667, 0.1667, 0.33], ["C", 0.3333, 0.5, 0.33], ["C", 0.5, 0.8333, 0.33], ["C", 0.5, 0.3333, 0.33], ["C", 0.6667, 0.6667, 0.33], ["C", 0.8333, 0.0, 0.33], ["C", 0.6667, 0.1667, 0.33], ["C", 0.8333, 0.5, 0.33], ["C", 0.0, 0.8333, 0.33], ["C", 0.0, 0.3333, 0.33], ["H", 0.1667, 0.6667, 0.3089], ["H", 0.3333, 0.0, 0.3089], ["H", 0.1667, 0.1667, 0.3089], ["H", 0.3333, 0.5, 0.3089], ["H", 0.5, 0.8333, 0.3089], ["H", 0.5, 0.3333, 0.3089], ["H", 0.6667, 0.6667, 0.3089], ["H", 0.8333, 0.0, 0.3089], ["H", 0.6667, 0.1667, 0.3089], ["H", 0.8333, 0.5, 0.3089], ["H", 0.0, 0.8333, 0.3089], ["H", 0.0, 0.3333, 0.3089], ["Si", 0.9985, 0.5046, 0.9968], ["Si", 0.1677, 0.8415, 0.998], ["Si", 0.0001, 0.0015, 0.9998], ["Si", 0.1643, 0.3339, 0.012], ["Si", 0.3246, 0.6629, 0.9993], ["Si", 0.3356, 0.1741, 0.0004], ["Si", 0.4905, 0.4974, 0.9999], ["Si", 0.6576, 0.8281, 0.9972], ["Si", 0.5011, 0.003, 0.9999], ["Si", 0.6658, 0.3419, 0.9989], ["Si", 0.8328, 0.671, 0.9981], ["Si", 0.8323, 0.1653, 0.9976], ["C", 0.1626, 0.6705, 0.0111], ["C", 0.3335, 0.0045, 0.0119], ["C", 0.1654, 0.1666, 0.014], ["C", 0.3303, 0.5025, 0.0145], ["C", 0.4948, 0.831, 0.0117], ["C", 0.4991, 0.3368, 0.013], ["C", 0.6623, 0.6652, 0.0112], ["C", 0.8295, 0.9981, 0.0108], ["C", 0.6693, 0.1722, 0.0114], ["C", 0.8346, 0.5045, 0.0114], ["C", 0.0001, 0.8361, 0.0118], ["C", 0.9971, 0.3352, 0.0116], ["Si", 0.1656, 0.6683, 0.0488], ["Si", 0.3335, 0.0004, 0.0493], ["Si", 0.1666, 0.1649, 0.0512], ["Si", 0.3348, 0.5023, 0.0513], ["Si", 0.4993, 0.833, 0.0491], ["Si", 0.5009, 0.334, 0.0497], ["Si", 0.6665, 0.6666, 0.0488], ["Si", 0.8314, 0.9985, 0.0487], ["Si", 0.6671, 0.1675, 0.049], ["Si", 0.834, 0.5016, 0.0488], ["Si", 0.9996, 0.833, 0.0492], ["Si", 0.9974, 0.3338, 0.0503], ["C", 0.1667, 0.5, 0.0621], ["C", 0.3333, 0.8333, 0.0621], ["C", 0.1667, 1.0, 0.0621], ["C", 0.3333, 0.3333, 0.0621], ["C", 0.5, 0.6667, 0.0621], ["C", 0.5, 0.1667, 0.0621], ["C", 0.6667, 0.5, 0.0621], ["C", 0.8333, 0.8333, 0.0621], ["C", 0.6667, 1.0, 0.0621], ["C", 0.8333, 0.3333, 0.0621], ["C", 0.0, 0.6667, 0.0621], ["C", 0.0, 0.1667, 0.0621], ["Si", 0.1667, 0.5, 0.0995], ["Si", 0.3333, 0.8333, 0.0995], ["Si", 0.1667, 1.0, 0.0995], ["Si", 0.3333, 0.3333, 0.0995], ["Si", 0.5, 0.6667, 0.0995], ["Si", 0.5, 0.1667, 0.0995], ["Si", 0.6667, 0.5, 0.0995], ["Si", 0.8333, 0.8333, 0.0995], ["Si", 0.6667, 1.0, 0.0995], ["Si", 0.8333, 0.3333, 0.0995], ["Si", 0.0, 0.6667, 0.0995], ["Si", 0.0, 0.1667, 0.0995], ["C", 0.1667, 0.6667, 0.112], ["C", 0.3333, 0.0, 0.112], ["C", 0.1667, 0.1667, 0.112], ["C", 0.3333, 0.5, 0.112], ["C", 0.5, 0.8333, 0.112], ["C", 0.5, 0.3333, 0.112], ["C", 0.6667, 0.6667, 0.112], ["C", 0.8333, 0.0, 0.112], ["C", 0.6667, 0.1667, 0.112], ["C", 0.8333, 0.5, 0.112], ["C", 0.0, 0.8333, 0.112], ["C", 0.0, 0.3333, 0.112], ["Si", 0.1667, 0.6667, 0.1493], ["Si", 0.3333, 0.0, 0.1493], ["Si", 0.1667, 0.1667, 0.1493], ["Si", 0.3333, 0.5, 0.1493], ["Si", 0.5, 0.8333, 0.1493], ["Si", 0.5, 0.3333, 0.1493], ["Si", 0.6667, 0.6667, 0.1493], ["Si", 0.8333, 0.0, 0.1493], ["Si", 0.6667, 0.1667, 0.1493], ["Si", 0.8333, 0.5, 0.1493], ["Si", 0.0, 0.8333, 0.1493], ["Si", 0.0, 0.3333, 0.1493], ["C", 1.0, 0.5, 0.1616], ["C", 0.1667, 0.8333, 0.1616], ["C", 0.0, 0.0, 0.1616], ["C", 0.1667, 0.3333, 0.1616], ["C", 0.3333, 0.6667, 0.1616], ["C", 0.3333, 0.1667, 0.1616], ["C", 0.5, 0.5, 0.1616], ["C", 0.6667, 0.8333, 0.1616], ["C", 0.5, 1.0, 0.1616], ["C", 0.6667, 0.3333, 0.1616], ["C", 0.8333, 0.6667, 0.1616], ["C", 0.8333, 0.1667, 0.1616], ["Si", 1.0, 0.5, 0.199], ["Si", 0.1667, 0.8333, 0.199], ["Si", 0.0, 0.0, 0.199], ["Si", 0.1667, 0.3333, 0.199], ["Si", 0.3333, 0.6667, 0.199], ["Si", 0.3333, 0.1667, 0.199], ["Si", 0.5, 0.5, 0.199], ["Si", 0.6667, 0.8333, 0.199], ["Si", 0.5, 1.0, 0.199], ["Si", 0.6667, 0.3333, 0.199], ["Si", 0.8333, 0.6667, 0.199], ["Si", 0.8333, 0.1667, 0.199], ["C", 0.1667, 0.6667, 0.2115], ["C", 0.3333, 0.0, 0.2115], ["C", 0.1667, 0.1667, 0.2115], ["C", 0.3333, 0.5, 0.2115], ["C", 0.5, 0.8333, 0.2115], ["C", 0.5, 0.3333, 0.2115], ["C", 0.6667, 0.6667, 0.2115], ["C", 0.8333, 0.0, 0.2115], ["C", 0.6667, 0.1667, 0.2115], ["C", 0.8333, 0.5, 0.2115], ["C", 0.0, 0.8333, 0.2115], ["C", 0.0, 0.3333, 0.2115], ["H", 0.1667, 0.6667, 0.2326], ["H", 0.3333, 0.0, 0.2326], ["H", 0.1667, 0.1667, 0.2326], ["H", 0.3333, 0.5, 0.2326], ["H", 0.5, 0.8333, 0.2326], ["H", 0.5, 0.3333, 0.2326], ["H", 0.6667, 0.6667, 0.2326], ["H", 0.8333, 0.0, 0.2326], ["H", 0.6667, 0.1667, 0.2326], ["H", 0.8333, 0.5, 0.2326], ["H", 0.0, 0.8333, 0.2326], ["H", 0.0, 0.3333, 0.2326], ["Ga", 0.3328, 0.007, 0.8916], ["Ba", 0.4858, 0.5681, 0.7571], ["O", 0.6775, 0.348, 0.5739], ["O", 0.609, 0.831, 0.7034], ["O", 0.6443, 0.8188, 0.9652], ["O", 0.7809, 0.0646, 0.8721], ["O", 0.8187, 0.7573, 0.9022], ["O", 0.9143, 0.5429, 0.6229], ["Ga", 0.6854, 0.352, 0.7512], ["Ga", 0.2621, 0.7732, 0.7749], ["O", 0.1347, 0.6602, 0.8012], ["Ba", 0.2994, 0.1941, 0.789], ["O", 0.5944, 0.3249, 0.7842], ["Ba", 0.8095, 0.1144, 0.7173], ["O", 0.5047, 0.942, 0.8362], ["O", 0.1879, 0.2528, 0.6221], ["Ba", 0.6264, 0.2505, 0.8615], ["O", 0.3075, 0.9653, 0.7763], ["O", 0.7901, 0.755, 0.7842], ["Ga", 0.1712, 0.3371, 0.7262], ["O", 0.4488, 0.4831, 0.9691], ["Ga", 0.586, 0.9252, 0.8676], ["Ba", 0.9213, 0.5103, 0.6745], ["Ga", 0.8722, 0.1554, 0.8406], ["O", 0.0281, 0.022, 0.9681], ["O", 0.2908, 0.0117, 0.6213], ["O", 0.5091, 0.007, 0.9682], ["Ba", 0.2262, 0.8677, 0.8344], ["O", 0.3483, 0.6719, 0.5745], ["O", 0.4989, 0.0418, 0.5709], ["Ba", 0.6084, 0.0783, 0.7901], ["O", 0.8381, 0.6814, 0.966], ["O", 0.6387, 0.4662, 0.7313], ["O", 0.3245, 0.193, 0.969], ["O", 0.8185, 0.2863, 0.8274], ["O", 0.9073, 0.9091, 0.6566], ["O", 0.1271, 0.783, 0.6602], ["O", 0.5574, 0.7372, 0.871], ["Ga", 0.2069, 0.052, 0.9459], ["Ga", 0.6439, 0.1982, 0.6572], ["Ba", 0.4007, 0.8174, 0.9357], ["O", 0.1896, 0.8373, 0.5752], ["O", 0.809, 0.0138, 0.8135], ["Ga", 0.355, 0.932, 0.5962], ["O", 0.6173, 0.4849, 0.8705], ["Ba", 0.6345, 0.8821, 0.6516], ["O", 0.1848, 0.4447, 0.7566], ["O", 0.3019, 0.6295, 0.9681], ["O", 0.6166, 0.1666, 0.7362], ["O", 0.3516, 0.4176, 0.7116], ["Ba", 0.0316, 0.9997, 0.873], ["Ba", 0.161, 0.3461, 0.9515], ["O", 0.8144, 0.1611, 0.5751], ["Ba", 0.4948, 0.3502, 0.6148], ["Ba", 0.9907, 0.8248, 0.6123], ["O", 0.1567, 0.7041, 0.7422], ["Ba", 0.4179, 0.8734, 0.7193], ["O", 0.819, 0.7644, 0.8412], ["Ga", 0.5156, 0.6811, 0.5916], ["O", 0.0156, 0.0152, 0.5748], ["O", 0.1232, 0.1162, 0.9201], ["Ba", 0.6398, 0.6137, 0.6916], ["O", 0.0681, 0.2417, 0.8469], ["O", 0.3242, 0.1797, 0.5741], ["Ba", 0.0072, 0.6829, 0.9305], ["O", 0.473, 0.0267, 0.6706], ["Ga", 0.8858, 0.8912, 0.8109], ["O", 0.668, 0.8335, 0.5746], ["Ga", 0.7082, 0.6843, 0.8722], ["O", 0.9992, 0.4967, 0.5724], ["O", 0.4425, 0.7857, 0.7708], ["O", 0.8496, 0.1728, 0.9656], ["Ga", 0.2923, 0.9668, 0.6562], ["O", 0.5013, 0.5142, 0.5742], ["Ba", 0.6562, 0.1898, 0.9368], ["O", 0.9998, 0.4943, 0.9649], ["O", 0.9169, 0.7377, 0.703], ["O", 0.8833, 0.4303, 0.7602], ["O", 0.3441, 0.1315, 0.8641], ["O", 0.4975, 0.6282, 0.6258], ["Ba", 0.0989, 0.4056, 0.8046], ["O", 0.368, 0.4541, 0.8112], ["Ba", 0.3388, 0.3812, 0.8599], ["Ga", 0.1652, 0.1849, 0.5888], ["O", 0.0815, 0.9801, 0.8107], ["O", 0.5055, 0.9137, 0.6116], ["O", 0.6533, 0.2152, 0.621], ["Ga", 0.0225, 0.8645, 0.6775], ["O", 0.8018, 0.1852, 0.6688], ["Ba", 0.4378, 0.2288, 0.7062], ["O", 0.1616, 0.3369, 0.572], ["O", 0.042, 0.3999, 0.7106], ["O", 0.3581, 0.0562, 0.9262], ["O", 0.1749, 0.8609, 0.9652], ["O", 0.511, 0.0002, 0.8921], ["Ba", 0.5468, 0.7301, 0.817], ["O", 0.6594, 0.3599, 0.9672], ["O", 0.0736, 0.14, 0.7311], ["O", 0.6275, 0.3555, 0.6684], ["O", 0.8381, 0.6518, 0.5744], ["Ba", 0.0079, 0.8586, 0.7488], ["Ga", 0.844, 0.4908, 0.5901], ["Ba", 0.8229, 0.5392, 0.8063], ["O", 0.2027, 0.0423, 0.6792], ["Ba", 0.8398, 0.9643, 0.9332], ["O", 0.1681, 0.8329, 0.8864], ["Ga", 0.0565, 0.5043, 0.7422], ["Ba", 0.6236, 0.5392, 0.9365], ["Ga", 0.6518, 0.0944, 0.5956], ["Ba", 0.1657, 0.5022, 0.6092], ["Ba", 0.0697, 0.1849, 0.665]]}, "structure_after_r2scan": {"lattice_angstrom": [[9.228, 5.328, 0.0], [-9.228, 5.328, 0.0], [0.0, 0.0, 50.609]], "sites_fractional": [["Si", 0.0018, 0.4979, 0.5406], ["Si", 0.1703, 0.8317, 0.5418], ["Si", 0.0009, 0.9993, 0.5418], ["Si", 0.166, 0.3336, 0.5402], ["Si", 0.3348, 0.6679, 0.5416], ["Si", 0.333, 0.1676, 0.5415], ["Si", 0.5007, 0.5014, 0.5421], ["Si", 0.6696, 0.8322, 0.5419], ["Si", 0.5006, 0.0042, 0.5395], ["Si", 0.668, 0.334, 0.5413], ["Si", 0.8338, 0.663, 0.5418], ["Si", 0.8305, 0.1633, 0.5428], ["C", 0.1684, 0.6656, 0.5291], ["C", 0.3323, 0.0007, 0.5288], ["C", 0.1666, 0.1663, 0.5287], ["C", 0.3341, 0.5014, 0.5292], ["C", 0.5018, 0.8348, 0.5295], ["C", 0.5007, 0.3339, 0.5297], ["C", 0.6685, 0.6658, 0.5293], ["C", 0.8344, 0.9994, 0.5298], ["C", 0.6684, 0.1682, 0.5288], ["C", 0.8349, 0.4988, 0.5287], ["C", 0.0016, 0.8321, 0.5302], ["C", 0.9976, 0.3299, 0.5291], ["Si", 0.1671, 0.6664, 0.4917], ["Si", 0.3326, 0.0001, 0.4916], ["Si", 0.1664, 0.1663, 0.4917], ["Si", 0.3336, 0.5006, 0.4918], ["Si", 0.5003, 0.8332, 0.4919], ["Si", 0.5001, 0.3335, 0.4921], ["Si", 0.6671, 0.6664, 0.492], ["Si", 0.8335, 0.9999, 0.4921], ["Si", 0.6675, 0.1673, 0.4916], ["Si", 0.8333, 0.4997, 0.4917], ["Si", 0.0002, 0.833, 0.4922], ["Si", 0.9988, 0.332, 0.4918], ["C", 0.1667, 0.5, 0.4794], ["C", 0.3333, 0.8333, 0.4794], ["C", 0.1667, 1.0, 0.4794], ["C", 0.3333, 0.3333, 0.4794], ["C", 0.5, 0.6667, 0.4794], ["C", 0.5, 0.1667, 0.4794], ["C", 0.6667, 0.5, 0.4794], ["C", 0.8333, 0.8333, 0.4794], ["C", 0.6667, 1.0, 0.4794], ["C", 0.8333, 0.3333, 0.4794], ["C", 0.0, 0.6667, 0.4794], ["C", 0.0, 0.1667, 0.4794], ["Si", 0.1667, 0.5, 0.442], ["Si", 0.3333, 0.8333, 0.442], ["Si", 0.1667, 1.0, 0.442], ["Si", 0.3333, 0.3333, 0.442], ["Si", 0.5, 0.6667, 0.442], ["Si", 0.5, 0.1667, 0.442], ["Si", 0.6667, 0.5, 0.442], ["Si", 0.8333, 0.8333, 0.442], ["Si", 0.6667, 1.0, 0.442], ["Si", 0.8333, 0.3333, 0.442], ["Si", 0.0, 0.6667, 0.442], ["Si", 0.0, 0.1667, 0.442], ["C", 0.1667, 0.6667, 0.4295], ["C", 0.3333, 0.0, 0.4295], ["C", 0.1667, 0.1667, 0.4295], ["C", 0.3333, 0.5, 0.4295], ["C", 0.5, 0.8333, 0.4295], ["C", 0.5, 0.3333, 0.4295], ["C", 0.6667, 0.6667, 0.4295], ["C", 0.8333, 0.0, 0.4295], ["C", 0.6667, 0.1667, 0.4295], ["C", 0.8333, 0.5, 0.4295], ["C", 0.0, 0.8333, 0.4295], ["C", 0.0, 0.3333, 0.4295], ["Si", 0.1667, 0.6667, 0.3922], ["Si", 0.3333, 0.0, 0.3922], ["Si", 0.1667, 0.1667, 0.3922], ["Si", 0.3333, 0.5, 0.3922], ["Si", 0.5, 0.8333, 0.3922], ["Si", 0.5, 0.3333, 0.3922], ["Si", 0.6667, 0.6667, 0.3922], ["Si", 0.8333, 0.0, 0.3922], ["Si", 0.6667, 0.1667, 0.3922], ["Si", 0.8333, 0.5, 0.3922], ["Si", 0.0, 0.8333, 0.3922], ["Si", 0.0, 0.3333, 0.3922], ["C", 1.0, 0.5, 0.3799], ["C", 0.1667, 0.8333, 0.3799], ["C", 0.0, 0.0, 0.3799], ["C", 0.1667, 0.3333, 0.3799], ["C", 0.3333, 0.6667, 0.3799], ["C", 0.3333, 0.1667, 0.3799], ["C", 0.5, 0.5, 0.3799], ["C", 0.6667, 0.8333, 0.3799], ["C", 0.5, 1.0, 0.3799], ["C", 0.6667, 0.3333, 0.3799], ["C", 0.8333, 0.6667, 0.3799], ["C", 0.8333, 0.1667, 0.3799], ["Si", 1.0, 0.5, 0.3425], ["Si", 0.1667, 0.8333, 0.3425], ["Si", 0.0, 0.0, 0.3425], ["Si", 0.1667, 0.3333, 0.3425], ["Si", 0.3333, 0.6667, 0.3425], ["Si", 0.3333, 0.1667, 0.3425], ["Si", 0.5, 0.5, 0.3425], ["Si", 0.6667, 0.8333, 0.3425], ["Si", 0.5, 1.0, 0.3425], ["Si", 0.6667, 0.3333, 0.3425], ["Si", 0.8333, 0.6667, 0.3425], ["Si", 0.8333, 0.1667, 0.3425], ["C", 0.1667, 0.6667, 0.33], ["C", 0.3333, 0.0, 0.33], ["C", 0.1667, 0.1667, 0.33], ["C", 0.3333, 0.5, 0.33], ["C", 0.5, 0.8333, 0.33], ["C", 0.5, 0.3333, 0.33], ["C", 0.6667, 0.6667, 0.33], ["C", 0.8333, 0.0, 0.33], ["C", 0.6667, 0.1667, 0.33], ["C", 0.8333, 0.5, 0.33], ["C", 0.0, 0.8333, 0.33], ["C", 0.0, 0.3333, 0.33], ["H", 0.1667, 0.6667, 0.3089], ["H", 0.3333, 0.0, 0.3089], ["H", 0.1667, 0.1667, 0.3089], ["H", 0.3333, 0.5, 0.3089], ["H", 0.5, 0.8333, 0.3089], ["H", 0.5, 0.3333, 0.3089], ["H", 0.6667, 0.6667, 0.3089], ["H", 0.8333, 0.0, 0.3089], ["H", 0.6667, 0.1667, 0.3089], ["H", 0.8333, 0.5, 0.3089], ["H", 0.0, 0.8333, 0.3089], ["H", 0.0, 0.3333, 0.3089], ["Si", 0.9964, 0.4998, 0.9975], ["Si", 0.169, 0.8407, 0.9984], ["Si", 0.0003, 0.0012, 0.0004], ["Si", 0.1656, 0.3351, 0.0116], ["Si", 0.3224, 0.6599, 0.9993], ["Si", 0.3371, 0.172, 0.0006], ["Si", 0.493, 0.4975, 0.9996], ["Si", 0.6601, 0.8289, 0.9982], ["Si", 0.5016, 0.0012, 0.9998], ["Si", 0.6663, 0.3379, 0.9994], ["Si", 0.8333, 0.6694, 0.998], ["Si", 0.8352, 0.1628, 0.9983], ["C", 0.1617, 0.6689, 0.0112], ["C", 0.3344, 0.0033, 0.012], ["C", 0.1674, 0.1679, 0.0138], ["C", 0.3323, 0.5021, 0.0142], ["C", 0.4945, 0.8294, 0.0116], ["C", 0.5, 0.3357, 0.0128], ["C", 0.6638, 0.6648, 0.0112], ["C", 0.83, 0.9963, 0.0118], ["C", 0.6701, 0.1696, 0.0114], ["C", 0.8337, 0.5029, 0.0116], ["C", 0.0007, 0.8349, 0.0117], ["C", 0.9972, 0.3335, 0.0123], ["Si", 0.1653, 0.6681, 0.0488], ["Si", 0.3338, 0.0003, 0.0494], ["Si", 0.1669, 0.1655, 0.0512], ["Si", 0.335, 0.502, 0.0513], ["Si", 0.4988, 0.8325, 0.049], ["Si", 0.5009, 0.3339, 0.0497], ["Si", 0.6666, 0.6661, 0.0488], ["Si", 0.8314, 0.9981, 0.0491], ["Si", 0.6673, 0.1668, 0.049], ["Si", 0.8337, 0.5014, 0.0489], ["Si", 0.9994, 0.8325, 0.0491], ["Si", 0.9976, 0.3334, 0.0506], ["C", 0.1667, 0.5, 0.0621], ["C", 0.3333, 0.8333, 0.0621], ["C", 0.1667, 1.0, 0.0621], ["C", 0.3333, 0.3333, 0.0621], ["C", 0.5, 0.6667, 0.0621], ["C", 0.5, 0.1667, 0.0621], ["C", 0.6667, 0.5, 0.0621], ["C", 0.8333, 0.8333, 0.0621], ["C", 0.6667, 1.0, 0.0621], ["C", 0.8333, 0.3333, 0.0621], ["C", 0.0, 0.6667, 0.0621], ["C", 0.0, 0.1667, 0.0621], ["Si", 0.1667, 0.5, 0.0995], ["Si", 0.3333, 0.8333, 0.0995], ["Si", 0.1667, 1.0, 0.0995], ["Si", 0.3333, 0.3333, 0.0995], ["Si", 0.5, 0.6667, 0.0995], ["Si", 0.5, 0.1667, 0.0995], ["Si", 0.6667, 0.5, 0.0995], ["Si", 0.8333, 0.8333, 0.0995], ["Si", 0.6667, 1.0, 0.0995], ["Si", 0.8333, 0.3333, 0.0995], ["Si", 0.0, 0.6667, 0.0995], ["Si", 0.0, 0.1667, 0.0995], ["C", 0.1667, 0.6667, 0.112], ["C", 0.3333, 0.0, 0.112], ["C", 0.1667, 0.1667, 0.112], ["C", 0.3333, 0.5, 0.112], ["C", 0.5, 0.8333, 0.112], ["C", 0.5, 0.3333, 0.112], ["C", 0.6667, 0.6667, 0.112], ["C", 0.8333, 0.0, 0.112], ["C", 0.6667, 0.1667, 0.112], ["C", 0.8333, 0.5, 0.112], ["C", 0.0, 0.8333, 0.112], ["C", 0.0, 0.3333, 0.112], ["Si", 0.1667, 0.6667, 0.1493], ["Si", 0.3333, 0.0, 0.1493], ["Si", 0.1667, 0.1667, 0.1493], ["Si", 0.3333, 0.5, 0.1493], ["Si", 0.5, 0.8333, 0.1493], ["Si", 0.5, 0.3333, 0.1493], ["Si", 0.6667, 0.6667, 0.1493], ["Si", 0.8333, 0.0, 0.1493], ["Si", 0.6667, 0.1667, 0.1493], ["Si", 0.8333, 0.5, 0.1493], ["Si", 0.0, 0.8333, 0.1493], ["Si", 0.0, 0.3333, 0.1493], ["C", 1.0, 0.5, 0.1616], ["C", 0.1667, 0.8333, 0.1616], ["C", 0.0, 0.0, 0.1616], ["C", 0.1667, 0.3333, 0.1616], ["C", 0.3333, 0.6667, 0.1616], ["C", 0.3333, 0.1667, 0.1616], ["C", 0.5, 0.5, 0.1616], ["C", 0.6667, 0.8333, 0.1616], ["C", 0.5, 1.0, 0.1616], ["C", 0.6667, 0.3333, 0.1616], ["C", 0.8333, 0.6667, 0.1616], ["C", 0.8333, 0.1667, 0.1616], ["Si", 1.0, 0.5, 0.199], ["Si", 0.1667, 0.8333, 0.199], ["Si", 0.0, 0.0, 0.199], ["Si", 0.1667, 0.3333, 0.199], ["Si", 0.3333, 0.6667, 0.199], ["Si", 0.3333, 0.1667, 0.199], ["Si", 0.5, 0.5, 0.199], ["Si", 0.6667, 0.8333, 0.199], ["Si", 0.5, 1.0, 0.199], ["Si", 0.6667, 0.3333, 0.199], ["Si", 0.8333, 0.6667, 0.199], ["Si", 0.8333, 0.1667, 0.199], ["C", 0.1667, 0.6667, 0.2115], ["C", 0.3333, 0.0, 0.2115], ["C", 0.1667, 0.1667, 0.2115], ["C", 0.3333, 0.5, 0.2115], ["C", 0.5, 0.8333, 0.2115], ["C", 0.5, 0.3333, 0.2115], ["C", 0.6667, 0.6667, 0.2115], ["C", 0.8333, 0.0, 0.2115], ["C", 0.6667, 0.1667, 0.2115], ["C", 0.8333, 0.5, 0.2115], ["C", 0.0, 0.8333, 0.2115], ["C", 0.0, 0.3333, 0.2115], ["H", 0.1667, 0.6667, 0.2326], ["H", 0.3333, 0.0, 0.2326], ["H", 0.1667, 0.1667, 0.2326], ["H", 0.3333, 0.5, 0.2326], ["H", 0.5, 0.8333, 0.2326], ["H", 0.5, 0.3333, 0.2326], ["H", 0.6667, 0.6667, 0.2326], ["H", 0.8333, 0.0, 0.2326], ["H", 0.6667, 0.1667, 0.2326], ["H", 0.8333, 0.5, 0.2326], ["H", 0.0, 0.8333, 0.2326], ["H", 0.0, 0.3333, 0.2326], ["Ga", 0.3624, 0.9768, 0.8916], ["Ba", 0.46, 0.5272, 0.7505], ["O", 0.6752, 0.3411, 0.574], ["O", 0.5891, 0.7554, 0.7078], ["O", 0.6504, 0.8225, 0.9661], ["O", 0.8006, 0.0114, 0.8722], ["O", 0.8371, 0.7244, 0.9024], ["O", 0.8895, 0.5244, 0.6234], ["Ga", 0.6747, 0.2906, 0.7533], ["Ga", 0.2565, 0.7235, 0.7751], ["O", 0.1363, 0.6141, 0.8024], ["Ba", 0.3242, 0.1455, 0.7935], ["O", 0.6048, 0.2576, 0.7885], ["Ba", 0.7944, 0.0511, 0.7162], ["O", 0.5277, 0.8886, 0.8353], ["O", 0.1819, 0.221, 0.6226], ["Ba", 0.6531, 0.2113, 0.8617], ["O", 0.2842, 0.9075, 0.7697], ["O", 0.8336, 0.7226, 0.785], ["Ga", 0.1519, 0.266, 0.7252], ["O", 0.456, 0.4837, 0.9684], ["Ga", 0.6051, 0.876, 0.8675], ["Ba", 0.9213, 0.4496, 0.6717], ["Ga", 0.8965, 0.1099, 0.8417], ["O", 0.0307, 0.0267, 0.9692], ["O", 0.2899, 0.9447, 0.6216], ["O", 0.5081, 0.0037, 0.9681], ["Ba", 0.2496, 0.8141, 0.8377], ["O", 0.343, 0.6767, 0.5752], ["O", 0.4978, 0.0222, 0.572], ["Ba", 0.641, 0.0316, 0.7913], ["O", 0.8389, 0.6794, 0.9656], ["O", 0.6112, 0.3998, 0.7361], ["O", 0.3295, 0.1857, 0.9686], ["O", 0.8419, 0.2383, 0.828], ["O", 0.9013, 0.8474, 0.6586], ["O", 0.1355, 0.7196, 0.6615], ["O", 0.5719, 0.6852, 0.8704], ["Ga", 0.2443, 0.0384, 0.9448], ["Ga", 0.6361, 0.1455, 0.6575], ["Ba", 0.4391, 0.8024, 0.9378], ["O", 0.1874, 0.8289, 0.5741], ["O", 0.8432, 0.9719, 0.8142], ["Ga", 0.3558, 0.8782, 0.594], ["O", 0.639, 0.4391, 0.8755], ["Ba", 0.6252, 0.8257, 0.6533], ["O", 0.1674, 0.3666, 0.7568], ["O", 0.2937, 0.6219, 0.9682], ["O", 0.61, 0.1085, 0.7377], ["O", 0.3302, 0.3479, 0.7099], ["Ba", 0.049, 0.9561, 0.8742], ["Ba", 0.1668, 0.3039, 0.9526], ["O", 0.816, 0.1543, 0.5752], ["Ba", 0.4989, 0.331, 0.6124], ["Ba", 0.0003, 0.8162, 0.6106], ["O", 0.1591, 0.6357, 0.7425], ["Ba", 0.4069, 0.8261, 0.7202], ["O", 0.8287, 0.7058, 0.8413], ["Ga", 0.5138, 0.6799, 0.5918], ["O", 0.0121, 0.0059, 0.5745], ["O", 0.1439, 0.0845, 0.92], ["Ba", 0.6495, 0.5537, 0.6925], ["O", 0.0905, 0.2062, 0.8498], ["O", 0.3245, 0.1734, 0.5741], ["Ba", 0.0221, 0.666, 0.9326], ["O", 0.4737, 0.9702, 0.6715], ["Ga", 0.9181, 0.8467, 0.8132], ["O", 0.6691, 0.8266, 0.5742], ["Ga", 0.7258, 0.6387, 0.8731], ["O", 0.0023, 0.4943, 0.5731], ["O", 0.4384, 0.7377, 0.7735], ["O", 0.8578, 0.1645, 0.9664], ["Ga", 0.2936, 0.9053, 0.6562], ["O", 0.4983, 0.5117, 0.5743], ["Ba", 0.6807, 0.1861, 0.9381], ["O", 0.9894, 0.4816, 0.9658], ["O", 0.918, 0.6683, 0.7021], ["O", 0.8756, 0.3731, 0.7602], ["O", 0.3736, 0.0904, 0.8622], ["O", 0.4762, 0.6, 0.6248], ["Ba", 0.1237, 0.3674, 0.8069], ["O", 0.3829, 0.4075, 0.8134], ["Ba", 0.3613, 0.3345, 0.8625], ["Ga", 0.1626, 0.1734, 0.5882], ["O", 0.1112, 0.9396, 0.8194], ["O", 0.5205, 0.8809, 0.6109], ["O", 0.6475, 0.1819, 0.622], ["Ga", 0.0227, 0.799, 0.6767], ["O", 0.793, 0.1252, 0.6678], ["Ba", 0.4264, 0.1688, 0.7075], ["O", 0.1622, 0.3294, 0.5726], ["O", 0.0279, 0.3351, 0.7107], ["O", 0.398, 0.0595, 0.9238], ["O", 0.182, 0.8617, 0.9651], ["O", 0.5326, 0.9587, 0.8911], ["Ba", 0.5723, 0.6786, 0.8153], ["O", 0.6604, 0.348, 0.9675], ["O", 0.0485, 0.0689, 0.7262], ["O", 0.6271, 0.3005, 0.6725], ["O", 0.8377, 0.6472, 0.5742], ["Ba", 0.0161, 0.8121, 0.7462], ["Ga", 0.8432, 0.4856, 0.5893], ["Ba", 0.8404, 0.4947, 0.8052], ["O", 0.2005, 0.979, 0.6789], ["Ba", 0.8541, 0.9293, 0.9346], ["O", 0.1954, 0.8025, 0.8888], ["Ga", 0.0465, 0.438, 0.7422], ["Ba", 0.6274, 0.51, 0.9363], ["Ga", 0.6534, 0.0684, 0.5957], ["Ba", 0.1657, 0.4802, 0.6101], ["Ba", 0.0663, 0.1283, 0.6656]]}, "definitions": "The barrier for holes is the channel's valence edge less the insulator's, and that for electrons is the insulator's conduction edge less the channel's. By our own rule, the glass's valence edge passes over one filled level for every 20 anions, which in oxides usually puts it 0.2 to 0.7 eV under the highest, and with nitrogen can put it further. Its conduction edge passes over up to as many empty levels that are spread over fewer than ten atoms.", "run_times": ["r²SCAN and HSE06 on the channel's crystal (8 atoms): 8 s on 16 vCPUs (Intel Xeon).", "melt, quench and vibrations of the glass with PET-MAD, 6 runs (99 atoms): 1,330 to 1,946 s each on 4 vCPUs (AMD EPYC).", "r²SCAN relaxation of the glass in the DFT code, 6 runs (99 atoms): 360 to 731 s each on 16 vCPUs (Intel Xeon).", "levels of the glass in the DFT code, once with HSE06 and twice with dielectric-dependent PBE0, 6 runs (99 atoms): 467 to 1,939 s each on 16 vCPUs (Intel Xeon).", "melt and quench of the insulator on the channel with PET-MAD, 10 runs (279 atoms): 958 to 2,612 s each on 16 vCPUs (AMD EPYC).", "r²SCAN relaxation of the stack in the DFT code, 10 runs (375 atoms): 363 to 871 s each on 16 vCPUs (Intel Xeon)."]}